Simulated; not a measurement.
{"formula": "PdSO3", "space_group": "P2_1/m", "property": "Bader charges", "method": {"name": "r²SCAN+rVV10, with Bader's analysis of the density", "program": "our DFT code", "known_error": "In our tests on over 100 crystals, our DFT code's and VASP's mean charges of an element differed by 0.01 e in the median, and by about 0.3 e at most, in perchlorates, where our DFT code's match a calculation with all the electrons."}, "notes": ["A Bader charge is not an oxidation state: in a salt it's usually smaller, and in an alloy it also counts how the atoms share the space.", "Our own script averages the atoms' charges, and gives any maximum of the density on a bond between two like atoms of a non-metal or metalloid to those atoms."], "caution": "The crystal's structure or ground state is in some doubt; see the notes after the results.", "structure": {"cell": {"a": 5, "b": 6.343, "c": 5.042, "beta": 119.34}, "sites": [["Pd", "2e", 0.157, 0.25, 0.3517], ["S", "2e", 1.0114, 0.25, 0.6906], ["O", "2e", 0.2816, 0.25, 1.001], ["O", "4f", 0.1983, 0.5679, 0.3555]], "relaxed_in": "r²SCAN+rVV10", "starting_structure": "a calculated one from the Alexandria database"}, "values": {"mean_charges_e": {"Pd": 0.86, "S": 2.97, "O": -1.28}, "mean_basin_volumes_Å3": {"Pd": 18.6, "S": 6.7, "O": 14.8}}, "ground_state": {"method": "r²SCAN+rVV10", "program": "our DFT code", "energy_above_hull_meV_per_atom": 53, "magnetic_order": "none"}, "notes_on_the_results": {"notes": ["The remaining notes are on the crystal's structure and ground state.", "Learned potentials relaxed some other structures of this formula and put them higher, and DFT didn't calculate them, so one may still be lower.", "In our tests on compounds of Rh, Ir, Pd, Pt or Au with oxygen or a halogen, so narrow a gap in r²SCAN+rVV10 was typically 45 to 65% narrower than HSE06's, which may itself be too wide."]}, "run_times": {"this_property": ["Our DFT code, r²SCAN+rVV10 single point with Bader charges (10 atoms, 288 k-points): 8 s on 16 vCPUs (AMD EPYC)."]}}